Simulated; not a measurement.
{"series": "Core levels after a step on hydroxylated wurtzite ZnO(0001), with 5.6 bridging OH per nm²: SnL₄ binds at O–H and loses L as HL", "what_changes": "the ligand L", "about": "These values are gathered from the members' own records, and the series may have further members that aren't given here. A pair of members is compared in the methods that have both. The methods disagree on it if two put it in opposite orders, each by more than any stated margin, and it's otherwise too close to tell if one is within that margin. Signs are counted likewise. A percentage is null where the mean size is within the margin. Agreement between methods doesn't show that they're right.", "quantities": [{"quantity": "Sn 3d5/2 binding energy from the clean face's vacuum level, in eV", "methods_and_checks": ["Plane-wave PAW DFT in VASP 6.6.1, as the difference of total energies with and without a core hole, corrected on a surface for the hole's periodic images. Each functional takes the same structure, which r²SCAN+rVV10 in our DFT code relaxed, mostly from a learned potential's proposal. Each element's binding energies are tied to one measured line, so the functionals' agreement on their size shows little, and it's their changes between members that test them. The runs have a frozen core, and on our test molecules r²SCAN's 2p shifts of Al, Si, P and S were on average 6 to 7% larger than all-electron PySCF's, by up to 0.6 eV, and some metals' were off by as large a share or more. A small shift whose initial- and final-state parts nearly cancel can be off by a larger one. A member with unlike atoms of an element gives the sort that its note names. Unless the quantity names an element, that atom can be of another element from one member to the next, as the one that binds comes first. Outside metals each face has its own zero, its vacuum level, so a change of binding energy between faces includes that of their potentials, and spectra wouldn't show it as it stands. Members can differ in their site and coverage, and their own records have the known errors."], "members": [{"member": "Br", "note": "3d5/2 of Sn in Br3Sn, bonded to 3 Br, and to 2 O of the surface; its own record has a doubt; its sort is unchecked against measurements. Its energy was slow to settle, probably as electrons drifted into a level that the hole pulls down, so every functional's value may include some or all of that transfer.", "r²SCAN": 490.22, "HSE06": 490.39, "PBEsol": 489.98}, {"member": "I", "note": "3d5/2 of Sn in I3Sn, bonded to 3 I, and to 2 O of the surface; its own record has a doubt; its sort is unchecked against measurements. Its energy was slow to settle, probably as electrons drifted into a level that the hole pulls down, so every functional's value may include some or all of that transfer. Its values, but for PBEsol's, are from a second start, which stops sooner, with less transfer of electrons, and where a transfer is real the first may be the better.", "r²SCAN": 490.4, "HSE06": 490.57, "PBEsol": 490.13}, {"member": "Me", "note": "3d5/2 of Sn in C3H9Sn, bonded to 3 C, and to O of the surface; its own record has a doubt; its sort is unchecked against measurements", "r²SCAN": 489.91, "HSE06": 490.0, "PBEsol": 489.72}, {"member": "OMe (monomer)", "note": "3d5/2 of Sn in C3H9O3Sn, bonded to 3 O, and to 2 O of the surface; its own record has a doubt; its sort is unchecked against measurements", "r²SCAN": 489.66, "HSE06": 489.84, "PBEsol": 489.43}], "agreement": {"margin": 0.1, "all methods": {"on_each_member's_sign": {"agree": 4, "disagree": 0}, "on_each_pair's_order": {"agree": 6, "disagree": 0}}, "HSE06 against r²SCAN": {"on_each_member's_sign": {"agree": 4, "disagree": 0}, "on_each_pair's_order": {"agree": 6, "disagree": 0}, "mean_difference": 0.152, "mean_absolute_difference_as_percent_of_the_mean_size": 0.0, "mean_absolute_difference_in_changes_between_members_as_percent_of_their_mean_size": 10.7}, "PBEsol against r²SCAN": {"on_each_member's_sign": {"agree": 4, "disagree": 0}, "on_each_pair's_order": {"agree": 6, "disagree": 0}, "mean_difference": -0.233, "mean_absolute_difference_as_percent_of_the_mean_size": 0.0, "mean_absolute_difference_in_changes_between_members_as_percent_of_their_mean_size": 9.9}}}, {"quantity": "shift from the substrate's own line, of a surface atom that the species has changed, in eV", "methods_and_checks": ["Plane-wave PAW DFT in VASP 6.6.1, as the difference of total energies with and without a core hole, corrected on a surface for the hole's periodic images. Each functional takes the same structure, which r²SCAN+rVV10 in our DFT code relaxed, mostly from a learned potential's proposal. Each element's binding energies are tied to one measured line, so the functionals' agreement on their size shows little, and it's their changes between members that test them. The runs have a frozen core, and on our test molecules r²SCAN's 2p shifts of Al, Si, P and S were on average 6 to 7% larger than all-electron PySCF's, by up to 0.6 eV, and some metals' were off by as large a share or more. A small shift whose initial- and final-state parts nearly cancel can be off by a larger one. A member with unlike atoms of an element gives the sort that its note names. Unless the quantity names an element, that atom can be of another element from one member to the next, as the one that binds comes first. Outside metals each face has its own zero, its vacuum level, so a change of binding energy between faces includes that of their potentials, and spectra wouldn't show it as it stands. Members can differ in their site and coverage, and their own records have the known errors."], "members": [{"member": "Br", "note": "1s of surface O bonded to Zn, and to Sn of the species; its own record has a doubt; its sort is unchecked against measurements. Its polar slab has a field that, by a PBEsol test of one ending, lowers the top's lines against the substrate's own by roughly 0.2 eV, which can be most of a shift.", "r²SCAN": -0.67, "HSE06": -0.57, "PBEsol": -0.76}, {"member": "I", "note": "1s of surface O bonded to Zn, and to Sn of the species; its own record has a doubt; its sort is unchecked against measurements. Its polar slab has a field that, by a PBEsol test of one ending, lowers the top's lines against the substrate's own by roughly 0.2 eV, which can be most of a shift.", "r²SCAN": -0.55, "HSE06": -0.44, "PBEsol": -0.64}, {"member": "Me", "note": "1s of surface O bonded to 3 Zn, and to Sn of the species; its own record has a doubt; its sort is unchecked against measurements. Its polar slab has a field that, by a PBEsol test of one ending, lowers the top's lines against the substrate's own by roughly 0.2 eV, which can be most of a shift.", "r²SCAN": 0.02, "HSE06": 0.13, "PBEsol": -0.06}, {"member": "OMe (monomer)", "note": "1s of surface O bonded to 2 Zn, and to Sn of the species; its own record has a doubt; its sort is unchecked against measurements. Its polar slab has a field that, by a PBEsol test of one ending, lowers the top's lines against the substrate's own by roughly 0.2 eV, which can be most of a shift.", "r²SCAN": -0.53, "HSE06": -0.43, "PBEsol": -0.61}], "agreement": {"margin": 0.1, "all methods": {"on_each_member's_sign": {"agree": 3, "disagree": 0, "too_close_to_tell": 1}, "on_each_pair's_order": {"agree": 5, "disagree": 0, "too_close_to_tell": 1}}, "HSE06 against r²SCAN": {"on_each_member's_sign": {"agree": 3, "disagree": 0, "too_close_to_tell": 1}, "on_each_pair's_order": {"agree": 5, "disagree": 0, "too_close_to_tell": 1}, "mean_difference": 0.105, "mean_absolute_difference_as_percent_of_the_mean_size": 23.7, "mean_absolute_difference_in_changes_between_members_as_percent_of_their_mean_size": 1.9}, "PBEsol against r²SCAN": {"on_each_member's_sign": {"agree": 3, "disagree": 0, "too_close_to_tell": 1}, "on_each_pair's_order": {"agree": 5, "disagree": 0, "too_close_to_tell": 1}, "mean_difference": -0.085, "mean_absolute_difference_as_percent_of_the_mean_size": 19.2, "mean_absolute_difference_in_changes_between_members_as_percent_of_their_mean_size": 1.9}}}, {"quantity": "C 1s binding energy from the clean face's vacuum level, in eV", "methods_and_checks": ["Plane-wave PAW DFT in VASP 6.6.1, as the difference of total energies with and without a core hole, corrected on a surface for the hole's periodic images. Each functional takes the same structure, which r²SCAN+rVV10 in our DFT code relaxed, mostly from a learned potential's proposal. Each element's binding energies are tied to one measured line, so the functionals' agreement on their size shows little, and it's their changes between members that test them. The runs have a frozen core, and on our test molecules r²SCAN's 2p shifts of Al, Si, P and S were on average 6 to 7% larger than all-electron PySCF's, by up to 0.6 eV, and some metals' were off by as large a share or more. A small shift whose initial- and final-state parts nearly cancel can be off by a larger one. A member with unlike atoms of an element gives the sort that its note names. Unless the quantity names an element, that atom can be of another element from one member to the next, as the one that binds comes first. Outside metals each face has its own zero, its vacuum level, so a change of binding energy between faces includes that of their potentials, and spectra wouldn't show it as it stands. Members can differ in their site and coverage, and their own records have the known errors."], "members": [{"member": "Me", "note": "1s of C in C3H9Sn, bonded to 3 H and Sn; its own record has a doubt; its sort is unchecked against measurements", "r²SCAN": 288.29, "HSE06": 288.42, "PBEsol": 288.28}, {"member": "OMe (monomer)", "note": "1s of C in C3H9O3Sn, bonded to 3 H and O; its own record has a doubt; its sort is unchecked against measurements", "r²SCAN": 289.5, "HSE06": 289.56, "PBEsol": 289.38}], "agreement": {"margin": 0.1, "all methods": {"on_each_member's_sign": {"agree": 2, "disagree": 0}, "on_each_pair's_order": {"agree": 1, "disagree": 0}}, "HSE06 against r²SCAN": {"on_each_member's_sign": {"agree": 2, "disagree": 0}, "on_each_pair's_order": {"agree": 1, "disagree": 0}, "mean_difference": 0.095, "mean_absolute_difference_as_percent_of_the_mean_size": 0.0, "mean_absolute_difference_in_changes_between_members_as_percent_of_their_mean_size": 5.8}, "PBEsol against r²SCAN": {"on_each_member's_sign": {"agree": 2, "disagree": 0}, "on_each_pair's_order": {"agree": 1, "disagree": 0}, "mean_difference": -0.065, "mean_absolute_difference_as_percent_of_the_mean_size": 0.0, "mean_absolute_difference_in_changes_between_members_as_percent_of_their_mean_size": 9.1}}}]}